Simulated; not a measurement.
{"formula": "YScS3", "space_group": "Pnma", "property": "surface energy and band edges", "of": {"face": "(1 2 1)", "termination": "S, with 2 S at 0.16 Å, S at 0.32 Å and S at 0.42 Å beneath it as cut"}, "method": {"name": "r²SCAN on a slab, with HSE06 for the band edges that are marked so", "program": "dft", "known_error": "In our tests on ten faces, ionisation energies were on average 0.4 eV off in HSE06 and 0.8 in r²SCAN, and up to 1.1 and 1.7 too low (MgO), and seven faces' affinities 0.3 and 0.4 eV off on average, and up to 0.9 and 1.2; the surface energy is untested."}, "notes": ["The cut breaks 9.4 Y–S (2.73 to 3.41 Å) and 6.3 Sc–S (2.53 to 2.57 Å) bonds per nm², for the two new faces together.", "The slab is bare and stoichiometric. A learned potential (PET-OMat) chose its cut and starting positions, from which r²SCAN relaxed it, with its middle held. A reconstruction may have been missed.", "The remaining notes are on the crystal's structure and ground state.", "The gap in r²SCAN is typically 20 to 30% too narrow, by our tests."], "values": {"surface_energy_J_per_m2": 0.71, "ionisation_energy_eV": 6.33, "electron_affinity_eV": 4.19, "ionisation_energy_hse06_eV": 6.67, "electron_affinity_hse06_eV": 3.91, "gap_at_face_eV": 2.14, "tensile_surface_stress_averaged_over_directions_N_per_m": 0.9, "outer_atoms_move_out_from_slab_middle_A": {"S": 0.07}}, "structure": {"cell": {"a": 7.006, "b": 9.522, "c": 6.385}, "sites": [["Y", "4c", 0.0998, 0.25, 0.4601], ["Sc", "4a", 0, 0, 0], ["S", "4c", 0.4518, 0.25, 0.6435], ["S", "8d", 0.1849, 0.5708, 0.6768]], "relaxed_in": "r²SCAN", "starting_structure": "a calculated one from the Materials Project", "slab": {"atoms": 120, "thickness_A": 20.1, "surface_cell": {"a": 9.48, "b": 13.44, "gamma": 93.7}}}, "ground_state": {"method": "r²SCAN", "program": "dft", "energy_above_hull_meV_per_atom": 11, "magnetic_order": "none"}, "notes_on_the_results": {"notes": ["Another cut of this face gives 0.81 J/m²."]}, "run_times": {"this_property": ["The learned potential PET-OMat, first guess at the structure, which DFT may not use (20 atoms): 8 s on 4 vCPUs (AMD EPYC).", "The learned potential PET-OMat, screening and relaxations of candidate slabs, 3 runs (at most 128 atoms): from 73 s (1 face) to 7.5 min (13 faces) on 16 vCPUs, summing to 10 min.", "r²SCAN relaxation in a fixed cell, 8 runs (cell with vacuum): from 11 s (40 atoms, 6 k-points, 5 steps) to 76 s (120 atoms, 4 k-points, 6 steps) on 16 vCPUs (AMD EPYC), summing to 6.1 min.", "r²SCAN single point, 9 runs (cell with vacuum): from 16 s (80 atoms, 2 k-points) to 67 s (120 atoms, 6 k-points) on 16 vCPUs (AMD EPYC), summing to 4.6 min.", "r²SCAN single point, 6 runs: from 11 s (20 atoms, 36 k-points) to 40 s (40 atoms, 9 k-points, cell with vacuum) on 4 vCPUs (AMD EPYC), summing to 2.3 min.", "r²SCAN single point with band energies, 4 runs (bands at 14 k-points, cell with vacuum): from 32 s (60 atoms, 12 k-points) to 2.3 min (120 atoms, 6 k-points) on 16 vCPUs (AMD EPYC), summing to 5.9 min.", "r²SCAN single point with band energies, 2 runs (20 atoms, 24 k-points, bands at 1 k-point): 10 to 11 s each on 4 vCPUs (AMD EPYC).", "HSE06 single point with band energies (20 atoms, 24 k-points, bands at 2 k-points): 53 s on 16 vCPUs (Intel Xeon).", "HSE06 single point, 4 runs (cell with vacuum): from 32 s (40 atoms, 4 k-points) to 1.9 min (80 atoms, 2 k-points) on 16 vCPUs (AMD EPYC), summing to 4.8 min.", "Together these used 8.9 vCPU-hours.", "These runs were for 4 cuts of its faces together."]}}